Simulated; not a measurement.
{"formula": "TaV2Ru3", "space_group": "P4/mmm", "property": "Bader charges", "method": {"name": "r²SCAN, with Bader's analysis of the density", "program": "our DFT code", "known_error": "In our tests on over 100 crystals, our DFT code's and VASP's mean charges of an element differed by 0.01 e in the median, and by about 0.3 e at most, in perchlorates, where our DFT code's match a calculation with all the electrons."}, "notes": ["Sites are numbered by element in the order of the structure's list, and are given only where an element's atoms differ by 0.05 e or more.", "A Bader charge is not an oxidation state: in a salt it's usually smaller, and in an alloy it also counts how the atoms share the space.", "Our own script averages the atoms' charges, and gives any maximum of the density on a bond between two like atoms of a non-metal or metalloid to those atoms.", "Electrons between the atoms, as in an electride, count as an atom's unless the density has a maximum there.", "The values leave out spin–orbit coupling."], "values": {"mean_charges_e": {"Ta": 0.99, "V": 1.15, "Ru": -1.09}, "charges_of_unlike_sites_e": {"Ru1": -1.06, "Ru2": -1.11}, "mean_basin_volumes_Å3": {"Ta": 14.8, "V": 8.9, "Ru": 17.5}}, "structure": {"cell": {"a": 2.937, "c": 9.86}, "sites": [["Ta", "1a", 0, 0, 0], ["V", "2g", 0, 0, 0.3405], ["Ru", "1d", 0.5, 0.5, 0.5], ["Ru", "2h", 0.5, 0.5, 0.2004]], "relaxed_in": "r²SCAN", "starting_structure": "a calculated one from the Alexandria database"}, "ground_state": {"method": "r²SCAN", "program": "our DFT code", "energy_above_hull_meV_per_atom": 47, "magnetic_order": "none"}, "run_times": {"this_property": ["Our DFT code, r²SCAN single point with Bader charges (6 atoms, 1,014 k-points): 16 s on 4 vCPUs (AMD EPYC)."]}}